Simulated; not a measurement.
{"material": "amorphous SiO₂/largely crystalline HfO₂ with an oxide layer of 75% Al and 25% Ge", "family": "dipole layers between amorphous silica and largely crystalline hafnia", "design": {"dopant": "Ge", "codopant": "Al", "share": 75}, "added_cations_1e14_per_cm2": {"Al": 5.44, "Ge": 1.81}, "method": "Learned potentials made this structure. NEP89 quenched the two films, and PET-MAD relaxed them, and then, with every mass set to 25 u, melted the middle of the stack at 5000 K, held it at 3200 K for 4.5 ps, cooled it to 1400 K in 9 ps and then to 100 K, and relaxed it. r²SCAN at 500 eV (PAW, Γ point, dipole correction) then relaxed it for up to 12 steps, towards 0.12 eV/Å. Atoms tagged 0 stayed where the potentials put them, and those tagged 2 moved as one body. The undoped stacks' and crystalline oxides' values were calculated beforehand in the DFT code, with the same PAW files. A threshold shift is the vacuum step of a blank, which is the same stack with a layer of HfO₂, less this stack's.", "check_against_measurements": "This method missed its check: for six elements, differences between mean shifts were 0.32 V off, where 0.25 was allowed and predicting no change gives 0.44. That supports a large change's direction, and not its size. The other quantities are unchecked. Measured with Al alone, in other stacks: +40 mV for each 10¹⁴/cm² (Suarez-Segovia et al., IEEE Electron Device Letters), and +0.12 V for 0.56 nm of its oxide (Zheng et al., IEEE Transactions on Electron Devices, 2022). No measured shift was compared for Ge.", "limits": "There is no silicon channel, gate metal or fixed charge, and the layer was put at the interface by hand. The potentials have no explicit long-range electrostatics. PET-MAD's energies favour large dipoles more than r²SCAN's do, so it probably exaggerates differences between layers. The slab's free faces can set its gap. The melt's height is fixed by an assumed volume for each oxide, which the added thickness mostly repeats.", "note": "This is one small glass. Its step scatters from glass to glass by 0.6 to 1.2 V, depending on the layer, so only the mean of many is a prediction. A state's shares are as the DFT code divides it among the atoms, and another division would give other shares.", "zero_of_the_shifts": "The blank only adds HfO₂ to HfO₂, which should shift nothing, yet its vacuum step lies 0.26 ± 0.05 V from that of the stack with no layer, for an unknown cause. So the zero of these shifts is unsure by about that much, and those from the blank were mostly more negative than the measured ones.", "threshold_shift_of_all_cells_V": {"mean": 0.224, "standard_error": 0.083, "cells": 125, "mean_from_the_stack_with_no_layer": 0.476}, "r2SCAN": {"vacuum_step_hafnia_less_silica_eV": -2.097, "slab_gap_eV": 3.999, "highest_filled_state_shares": {"Si": 0.02, "O": 0.94, "Hf": 0.01, "Ge": 0.0, "Al": 0.02}, "lowest_empty_state_shares": {"Si": 0.0, "O": 0.39, "Hf": 0.6, "Ge": 0.0, "Al": 0.0}, "threshold_shift_V": 0.122, "largest_force_left_eV_per_angstrom": 0.064, "dopants": {"Al": {"effective_coordination_number": 4.05, "oxygen_bond_angstrom": 1.788, "share_of_its_oxygens_on_Si": 0.44, "share_of_its_oxygens_on_Hf": 0.5}, "Ge": {"effective_coordination_number": 3.94, "oxygen_bond_angstrom": 1.745, "share_of_its_oxygens_on_Si": 0.29, "share_of_its_oxygens_on_Hf": 0.71}}, "Si_O_Si_bridges": 41, "oxygens_on_one_Si": 15, "O_O_bonds": 0}, "structure_from_the_learned_potentials": {"cell_angstrom": [10.5, 10.5, 29.0], "elements": "Si Si O O O Si O Si Si O O Si O O Si O O O O O O Si O O Si Si Si Si O O O Si O O O O Si O Si O O O O O Si O O O Si O O Si O Si O O Si O O O Si O Si O O O O O Si O Si O O O O Hf O Hf O Hf O O Hf O Hf Hf O O Hf O O O Hf O Hf O Hf O O O Hf O Hf O Hf Hf O Hf O O O O O O O O O O O O Hf O O O O Hf Hf O O Hf O O O Hf Hf Hf O Hf O O Hf O O O O Ge O Ge O Al O Al O Al Al O O Al O O Al O O O O", "tags": "011011000100011110110110101111011001110111111100100100111010000011000100212111112222122221121212211111221112212111212121221212121222212221112211111111111111111111111", "positions_angstrom": [[5.265, 9.789, 6.438], [7.674, 5.671, 9.517], [0.911, 5.765, 13.661], [4.364, 3.748, 6.843], [8.659, 4.843, 10.499], [1.066, 4.303, 13.01], [2.082, 4.79, 7.494], [4.171, 7.804, 8.451], [0.012, 1.104, 7.165], [3.263, 9.666, 12.088], [4.382, 6.175, 8.171], [0.307, 8.926, 6.173], [2.952, 1.602, 7.648], [7.483, 10.334, 14.569], [0.002, 8.735, 10.976], [4.664, 1.186, 15.159], [7.755, 7.691, 13.084], [5.263, 8.869, 7.816], [9.76, 2.412, 11.03], [10.002, 10.264, 10.985], [6.665, 4.502, 8.964], [2.902, 8.355, 11.181], [1.769, 2.92, 9.399], [0.81, 10.486, 6.277], [10.274, 1.085, 11.86], [8.231, 9.89, 6.41], [1.301, 7.298, 13.312], [7.051, 6.484, 12.257], [2.651, 3.887, 12.908], [1.382, 1.181, 12.124], [0.596, 0.721, 8.663], [8.059, 5.758, 16.321], [0.043, 3.381, 13.853], [3.448, 6.298, 5.802], [4.139, 8.991, 5.512], [9.582, 0.717, 13.275], [2.846, 0.66, 11.664], [6.808, 2.807, 11.063], [2.056, 1.378, 8.981], [1.507, 8.606, 10.375], [9.443, 8.03, 9.992], [2.616, 7.25, 12.337], [6.973, 6.655, 10.626], [7.656, 5.079, 12.754], [9.992, 3.975, 10.499], [3.917, 1.729, 12.133], [1.498, 8.148, 5.382], [10.365, 4.466, 8.97], [9.038, 0.201, 14.722], [6.758, 9.815, 5.752], [2.825, 8.132, 7.593], [5.849, 3.414, 9.924], [8.307, 6.558, 8.263], [2.994, 7.885, 5.985], [4.006, 8.005, 10.05], [2.889, 0.56, 10.042], [4.031, 3.34, 12.263], [8.932, 0.849, 6.802], [0.126, 8.09, 12.474], [9.318, 9.075, 5.484], [3.603, 5.219, 7.063], [0.397, 2.699, 7.054], [4.455, 2.186, 7.45], [5.073, 0.924, 6.612], [4.538, 3.962, 10.828], [0.622, 4.538, 11.476], [5.297, 2.321, 8.848], [10.45, 8.149, 7.592], [1.056, 3.74, 8.163], [5.469, 6.458, 12.754], [9.045, 8.014, 8.421], [8.076, 9.159, 7.843], [2.08, 5.884, 23.558], [7.394, 5.194, 17.867], [9.076, 5.884, 23.554], [9.115, 8.853, 17.873], [6.829, 5.871, 15.259], [3.839, 6.341, 19.532], [0.442, 7.617, 17.512], [7.436, 0.713, 19.443], [9.069, 3.075, 23.614], [2.075, 0.634, 23.564], [0.327, 1.926, 23.192], [0.331, 0.672, 21.608], [8.989, 3.557, 18.413], [9.082, 9.763, 22.094], [9.081, 0.635, 23.566], [0.326, 3.398, 21.806], [3.828, 7.174, 23.19], [0.254, 10.273, 17.885], [5.545, 7.384, 19.515], [5.577, 8.324, 23.617], [7.232, 6.356, 19.578], [5.573, 0.633, 23.55], [2.086, 9.031, 17.86], [7.336, 0.667, 21.608], [2.079, 4.511, 22.087], [8.885, 4.818, 20.006], [2.193, 4.845, 19.934], [1.941, 2.083, 19.672], [5.608, 3.748, 18.022], [5.574, 0.032, 19.949], [9.073, 4.509, 22.088], [7.314, 5.92, 21.608], [0.377, 6.308, 19.492], [3.743, 0.846, 19.512], [0.147, 2.327, 17.883], [5.571, 4.514, 22.091], [2.08, 3.076, 23.615], [9.056, 7.354, 19.385], [2.078, 8.326, 23.616], [9.679, 1.455, 15.635], [3.696, 10.389, 17.76], [4.123, 2.573, 18.604], [7.332, 8.644, 21.805], [7.103, 2.492, 18.467], [5.573, 5.882, 23.569], [2.076, 10.018, 19.814], [3.816, 0.665, 21.603], [1.614, 5.387, 16.367], [5.579, 9.755, 22.087], [5.57, 3.074, 23.615], [2.092, 7.416, 19.526], [3.829, 8.64, 21.797], [9.091, 2.045, 19.826], [3.823, 1.924, 23.184], [1.984, 3.506, 18.234], [3.825, 3.388, 21.79], [5.605, 4.843, 19.901], [7.327, 7.173, 23.192], [0.331, 8.644, 21.795], [0.332, 5.921, 21.603], [7.32, 3.394, 21.796], [0.244, 0.942, 19.57], [0.331, 7.178, 23.186], [2.08, 9.762, 22.089], [3.832, 5.917, 21.606], [7.612, 8.35, 14.94], [9.136, 9.962, 19.936], [3.81, 5.046, 17.829], [7.323, 1.928, 23.186], [9.083, 8.324, 23.618], [2.254, 2.189, 16.627], [9.348, 6.364, 15.476], [9.455, 9.345, 15.591], [5.384, 6.605, 14.479], [1.894, 10.292, 16.074], [3.194, 6.06, 16.452], [7.55, 2.67, 14.14], [5.758, 2.458, 14.81], [5.622, 8.222, 15.039], [7.002, 3.505, 12.642], [7.676, 10.17, 17.81], [0.494, 6.712, 15.881], [9.152, 3.08, 14.875], [3.961, 5.754, 14.955], [0.237, 4.736, 18.32], [3.386, 0.804, 16.196], [5.294, 3.449, 13.324], [8.748, 4.091, 16.293], [0.728, 1.106, 16.582], [5.672, 3.527, 16.156], [1.431, 7.796, 14.839], [3.413, 7.556, 17.322], [7.864, 7.467, 16.977]]}, "structure_after_r2SCAN": {"cell_angstrom": [10.5, 10.5, 29.0], "elements": "Si Si O O O Si O Si Si O O Si O O Si O O O O O O Si O O Si Si Si Si O O O Si O O O O Si O Si O O O O O Si O O O Si O O Si O Si O O Si O O O Si O Si O O O O O Si O Si O O O O Hf O Hf O Hf O O Hf O Hf Hf O O Hf O O O Hf O Hf O Hf O O O Hf O Hf O Hf Hf O Hf O O O O O O O O O O O O Hf O O O O Hf Hf O O Hf O O O Hf Hf Hf O Hf O O Hf O O O O Ge O Ge O Al O Al O Al Al O O Al O O Al O O O O", "tags": "011011000100011110110110101111011001110111111100100100111010000011000100212111112222122221121212211111221112212111212121221212121222212221112211111111111111111111111", "positions_angstrom": [[5.265, 9.789, 6.438], [7.624, 5.714, 9.496], [0.952, 6.051, 13.725], [4.364, 3.748, 6.843], [8.613, 4.945, 10.515], [0.984, 4.613, 13.014], [2.082, 4.79, 7.494], [4.171, 7.804, 8.451], [0.012, 1.104, 7.165], [3.359, 9.812, 12.076], [4.382, 6.175, 8.171], [0.307, 8.926, 6.173], [2.952, 1.602, 7.648], [7.412, 10.867, 14.333], [-0.043, 8.905, 10.967], [4.506, 1.884, 15.2], [7.657, 8.104, 12.881], [5.263, 8.869, 7.816], [9.805, 2.577, 11.026], [9.89, 10.414, 11.035], [6.665, 4.502, 8.964], [2.898, 8.531, 11.16], [1.769, 2.923, 9.398], [0.81, 10.486, 6.277], [10.302, 1.25, 11.829], [8.231, 9.89, 6.41], [1.279, 7.565, 13.307], [6.962, 6.832, 12.141], [2.526, 4.065, 12.861], [1.41, 1.254, 12.049], [0.596, 0.721, 8.663], [7.879, 6.494, 16.229], [-0.12, 3.805, 13.877], [3.448, 6.298, 5.802], [4.139, 8.991, 5.512], [9.688, 1.101, 13.305], [2.91, 0.797, 11.652], [6.711, 2.981, 11.126], [2.056, 1.378, 8.981], [1.485, 8.849, 10.406], [9.446, 8.124, 9.989], [2.58, 7.46, 12.337], [6.898, 6.787, 10.503], [7.537, 5.446, 12.726], [9.976, 4.127, 10.506], [3.898, 1.932, 12.164], [1.498, 8.148, 5.382], [10.365, 4.466, 8.97], [8.92, 0.791, 14.674], [6.758, 9.815, 5.752], [2.825, 8.132, 7.593], [5.78, 3.466, 9.904], [8.307, 6.558, 8.263], [2.994, 7.885, 5.985], [3.957, 8.065, 10.034], [2.974, 0.649, 10.038], [3.914, 3.554, 12.192], [8.932, 0.849, 6.802], [0.07, 8.268, 12.466], [9.318, 9.075, 5.484], [3.603, 5.219, 7.063], [0.397, 2.699, 7.054], [4.455, 2.186, 7.45], [5.073, 0.924, 6.612], [4.424, 4.066, 10.711], [0.533, 4.828, 11.481], [5.297, 2.321, 8.848], [10.45, 8.149, 7.592], [1.056, 3.74, 8.163], [5.369, 6.88, 12.601], [9.045, 8.014, 8.421], [8.076, 9.159, 7.843], [1.841, 6.941, 23.47], [7.206, 6.014, 17.767], [8.836, 6.941, 23.467], [8.852, 9.714, 17.728], [6.694, 6.602, 15.125], [3.665, 7.317, 19.414], [0.242, 8.447, 17.473], [7.195, 1.629, 19.348], [8.83, 4.132, 23.526], [1.835, 1.69, 23.476], [0.088, 2.982, 23.104], [0.091, 1.729, 21.521], [8.741, 4.447, 18.368], [8.843, 10.82, 22.007], [8.841, 1.692, 23.478], [0.087, 4.455, 21.718], [3.588, 8.231, 23.103], [0.038, 11.128, 17.822], [5.364, 8.348, 19.387], [5.338, 9.381, 23.53], [7.033, 7.282, 19.453], [5.334, 1.69, 23.463], [1.859, 9.939, 17.857], [7.096, 1.724, 21.52], [1.839, 5.568, 21.999], [8.618, 5.777, 19.928], [1.964, 5.856, 19.784], [1.672, 3.071, 19.571], [5.377, 4.672, 17.912], [5.321, 1.018, 19.869], [8.834, 5.566, 22.001], [7.074, 6.977, 21.52], [0.191, 7.251, 19.392], [3.481, 1.848, 19.434], [-0.108, 3.207, 17.748], [5.331, 5.57, 22.003], [1.841, 4.133, 23.527], [8.841, 8.299, 19.297], [1.838, 9.383, 23.529], [9.401, 2.088, 15.611], [3.416, 11.305, 17.736], [3.855, 3.553, 18.5], [7.093, 9.701, 21.718], [6.843, 3.392, 18.415], [5.334, 6.939, 23.481], [1.824, 11.017, 19.779], [3.576, 1.722, 21.515], [1.49, 6.184, 16.486], [5.339, 10.812, 22.0], [5.331, 4.131, 23.527], [1.9, 8.415, 19.451], [3.59, 9.697, 21.71], [8.861, 2.993, 19.758], [3.583, 2.981, 23.096], [1.719, 4.45, 18.071], [3.586, 4.445, 21.702], [5.384, 5.818, 19.813], [7.088, 8.23, 23.105], [0.091, 9.701, 21.708], [0.093, 6.978, 21.516], [7.081, 4.451, 21.708], [0.007, 1.877, 19.471], [0.091, 8.234, 23.098], [1.84, 10.819, 22.001], [3.593, 6.974, 21.519], [7.513, 8.9, 14.702], [8.899, 10.945, 19.877], [3.748, 6.068, 17.709], [7.084, 2.984, 23.099], [8.844, 9.381, 23.53], [2.019, 3.03, 16.538], [9.196, 7.115, 15.417], [9.297, 9.969, 15.592], [5.228, 7.237, 14.283], [1.654, 11.116, 15.975], [3.021, 7.009, 16.327], [7.363, 3.188, 14.182], [5.588, 3.139, 14.832], [5.519, 8.876, 14.736], [6.868, 3.873, 12.598], [7.456, 11.063, 17.719], [0.308, 7.463, 15.946], [8.933, 3.715, 14.86], [3.778, 6.513, 14.873], [-0.051, 5.635, 18.27], [3.131, 1.628, 16.131], [5.147, 3.892, 13.23], [8.548, 4.842, 16.198], [0.503, 1.936, 16.496], [5.476, 4.33, 16.063], [1.389, 8.242, 14.784], [3.181, 8.508, 17.197], [7.65, 8.239, 16.867]]}, "run_times": ["melt and quench of 2 cells with the learned potential PET-MAD, 64 runs (165 atoms): 2,256 to 6,742 s each on 4 vCPUs (AMD EPYC, Intel Xeon).", "r²SCAN relaxation, 128 runs (165 atoms): 96 to 715 s each on 16 vCPUs (AMD EPYC, Intel Xeon).", "HSE06 single point, 4 runs (165 atoms): 383 to 537 s each on 16 vCPUs (AMD EPYC)."]}